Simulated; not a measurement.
{"formula": "CrRuRh2", "space_group": "Pmm2", "property": "Bader charges", "method": {"name": "r²SCAN, with Bader's analysis of the density", "program": "our DFT code", "known_error": "In our tests on over 100 crystals, our DFT code's and VASP's mean charges of an element differed by 0.01 e in the median, and by about 0.3 e at most, in perchlorates, where our DFT code's match a calculation with all the electrons."}, "notes": ["Sites are numbered by element in the order of the structure's list, and are given only where an element's atoms differ by 0.05 e or more.", "A Bader charge is not an oxidation state: in a salt it's usually smaller, and in an alloy it also counts how the atoms share the space.", "Our own script averages the atoms' charges, and gives any maximum of the density on a bond between two like atoms of a non-metal or metalloid to those atoms.", "Electrons between the atoms, as in an electride, count as an atom's unless the density has a maximum there.", "The remaining notes are on the crystal's structure and ground state.", "r²SCAN puts the magnetic metals Cr, Fe and Co too low in energy beside many of their compounds, so one that has been made can seem unstable, most of all where that element is among its competing phases.", "r²SCAN can give a metal moments that are too large, or that the real one lacks, and can choose the wrong order."], "structure": {"cell": {"a": 2.696, "b": 4.277, "c": 4.674}, "sites": [["Cr", "1a", 0, 0, 0], ["Ru", "1b", 0, 0.5, 0.3304], ["Rh", "1c", 0.5, 0, 0.4901], ["Rh", "1d", 0.5, 0.5, 0.837]], "relaxed_in": "r²SCAN", "starting_structure": "a calculated one from the Alexandria database"}, "values": {"mean_charges_e": {"Cr": 0.89, "Ru": -0.02, "Rh": -0.43}, "charges_of_unlike_sites_e": {"Rh1": -0.4, "Rh2": -0.46}, "mean_basin_volumes_Å3": {"Cr": 9.9, "Ru": 14.0, "Rh": 15.0}}, "ground_state": {"method": "r²SCAN", "program": "our DFT code", "energy_above_hull_meV_per_atom": 27, "magnetic_order": "antiferromagnetic"}, "run_times": {"this_property": ["Our DFT code, r²SCAN single point with Bader charges (8 atoms, 2,048 k-points, spin-polarised): 49 s on 16 vCPUs (AMD EPYC)."]}}